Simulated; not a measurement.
{"defect": "a dangling bond on Ge, backed by three Ge", "passivant": "Cl", "place": "0.3 Å into the Ge from interface 1, the upper (001) face of Ge under Al₂O₃", "stack": "Al₂O₃ on Ge(001)", "series": ["one dangling bond's passivants (at H104, a dangling bond on Ge, backed by three Ge) in a stack of Al₂O₃ on Ge(001), by the passivant", "Cl on the dangling bonds in a stack of Al₂O₃ on Ge(001)"], "model": "The clean cell has 242 atoms and is 11.4 × 11.4 Å in the plane. It repeats 17 Å of Ge and 13 Å of amorphous Al₂O₃, with no vacuum. The cell is a periodic stack of 17 Å of Ge(001), at its own r²SCAN lattice in the plane, and 13 Å of amorphous Al₂O₃, of about 3.1 g/cm³. The channel's two faces have 25 Ge–O and 4 Ge–H bonds, and 2 Ge–Ge between their own atoms. The film has just enough oxygen to close every shell. The learned potentials NEP89 and PET-MAD melted the film and cooled it over about 140 ps, with restraints that kept the faces' chosen bonds, the layers and a small dipole, and kept it from crystallising. It was chosen from several such quenches for a clean gap and a weak field in the channel, in r²SCAN. r²SCAN made and undid 12 defects in it, to let it settle, and relaxed its atoms and its period. A real interface has many local structures, and this is only one model. ", "method": "Plane-wave PAW DFT in our DFT code, with waves that fade out about a cutoff of 510 eV and end at 561, the one k-point (¼, ¼, ¼) and 0.01 eV of Gaussian smearing. The meta-GGA r²SCAN and the screened hybrid HSE06 each relaxed all the atoms, at a fixed lattice. The learned potential PET-MAD, which knows no charge, relaxed 31 starts of the bare defect and 42 with the passivant, and proposed their forms. Rough neutral single points, and then the relaxed states' orbitals, suggested which charges could be stable with the Fermi level between about -1.6 and 2.5 eV on HSE06's scale below. No charge past ±4 was tried, nor past ±2 in a cell that differs from the clean one only by an O atom or an added H. r²SCAN relaxed the likeliest forms, and any that were built by rule, with the charge +1, 0 or −1 when bare and 0 with the passivant. In each charge that the passivated one held, it also relaxed any new form among the lowest two that another learned potential found from those forms and 32 or more distortions. For the passivated defect that search had two rounds, whose starts and forms are counted together, repeats included. The second had more and other distortions, and handed up to twice as many forms to r²SCAN. HSE06 relaxed the lowest of them, and further starts. Each charge's lowest state was then solved again with a free spin and a search for lower electronic states. A charge counts only if it stays at the defect, and its periodic images are removed by this study's own solution of Komsa and Pasquarello's model for layered dielectrics. The single points are only of the charges that HSE06 holds. So small a cell can't show a shallow level. A layer's band edges are calculated apart, in the same functional on a k-mesh, and lined up by the potential at its inner atoms. They are the bulk material's, and lack a thin layer's confinement, though a monolayer's are those of the lone sheet. A crystal's have r²SCAN's shift from spin–orbit coupling, which nothing else has, and a glass's lie in the tails of its bands. No energy has vibrations or temperature.", "known_errors": "Against 10 measured activation energies of H₂'s reaction with dangling bonds and of the H's loss, with zero-point terms, HSE06 was 0.35 eV off on average (16% of their size). That missed our marks, but beat predicting no change between like cases. The others' mean misses were: HISS 0.36 eV (17%), r²SCAN 0.39 eV (18%). At the Si and Ge of a channel, its barriers counted from H₂ in the gas were on average 0.33 eV too low (21%), and its energies to free an H atom 0.48 eV too high (18%). Some of the measured barriers count from H₂ dissolved in the oxide, which could move that first error by 0.1 eV (6%) either way. Those are all in Si, SiGe, SiC or SiO₂, and no other material's, passivant's or step's energy was checked. r²SCAN's anharmonic X–H stretches were on average 2.6% from 12 measured ones, some of them on free surfaces. That failed our check, as it did no better between like cases than predicting no change. Against 10 measured levels of dangling bonds at Si and SiC under SiO₂, HSE06 was 0.58 eV off on average (28% of the gap). That failed our check, as it did no better between like cases than predicting no change. On Si its +1/0 levels were on average 0.31 eV too low (28%), and its 0/−1 levels 0.13 eV too high (12%). On SiC those of a C adatom over a second-layer C, which may not be the measured centre, were 2.01 eV too high (62%). Against 46 measured levels of main-group defects in bulk crystals, placed in the middle of such stacks' channels, HSE06 gave a value for 43, and was 0.13 eV off on average (7% of the gap). That missed our marks, but beat predicting no change between like cases. Against 24 measured levels of transition metals placed likewise, HSE06 was 0.18 eV off on average (13% of the gap). That passed our check. Against 9 measured levels in insulators, which are less surely assigned, HSE06 gave a value for 7, and was 0.54 eV off on average (8% of the insulator's calculated gap), mostly too low. That missed our marks, but beat predicting no change between like cases. Against 36 measured valence offsets at insulators, HSE06 was 0.73 eV off on average (36% of their size), mostly too low. That missed our marks, but beat predicting no change between like cases. HSE06's isotropic hyperfine couplings were a median of 22% from 9 measured ones. That missed our marks, but beat predicting no change between like cases. This stack's HSE06 barrier for holes from Ge into amorphous Al₂O₃, as a mean over its interfaces, is 0.90 eV (28%) under one laboratory's measurement. A 4×4 k-mesh moved r²SCAN's formation energies of seven defects by up to 0.03 eV (about 1%) in a stack on Si that is 12 Å wide, and a Si vacancy's by 0.18 eV (about 5%) in one of 11 Å. The search for forms had one round unless the method says two, and it can miss a lower one, above all in a glass. After one round, a harder search put some charge over 0.1 eV lower in r²SCAN in 18 of 70 random defects, by 0.55 eV on average (19% of those formation energies) and up to 1.3. After two, a third round did so in 8 of 50 others, by 0.47 eV on average (23% of those formation energies) and up to 1.0. A state with fewer than two unpaired electrons had our DFT code's light search for lower electronic states, and its standard one lowered none of 180 such states. In 139 defects, VASP's r²SCAN levels on the same structures differed by 0.02 eV on average (0.8% of the first layer's HSE06 gap). In 73 cases drawn at random, a wider search from another seed found a passivated form over 0.1 eV lower in r²SCAN for 21, by up to 3.44 eV (74% of its binding energy). In 69 cases, VASP's r²SCAN binding energy on the same structures differed by 0.03 eV on average (0.5%).", "notes": ["The stack was built round an H atom at this site, so a larger passivant may have less room than one that was there as the insulator grew.", "In each charge the search preferred forms in which the passivant stays as a cap on that atom. One with other bonds can be lower.", "In HSE06 the passivant isn't only a cap, as it also bonds to other atoms: in charge 0, Al169. Such a charge's energies aren't those of one bond.", "Bare: At a level outside the gap of Ge, one of the two charges would in time give its carrier to those bands. It stays at the defect here, since this thin cell's gap is wider or its own atoms hold it.", "With the passivant: No other charge was run, as no form had an orbital at the defect that could take one in that range. This cell can't show a shallow level."], "conventions": "Edges, levels and orbitals count from each functional's own valence edge of Ge, where that layer comes nearest to the bare defect. A built-in field makes that edge vary with depth, which moves any energy that changes the charge. A binding energy is what it takes to remove the passivant, and a reaction energy is negative where passivation gives energy off. An energy at an edge or at mid-gap has the Fermi level there in Ge, and each defect in its lowest held charge. Atoms keep their numbers in the clean stack, added ones follow those, and z runs across the layers. Each near atom is at its periodic image nearest the defect, so a bond may cross the cell's edge. An IAO charge is an atom's charge in our DFT code's intrinsic atomic orbitals.", "band_edges_eV": {"HSE06": {"Ge": {"valence": 0.0, "conduction": 0.67}, "amorphous Al₂O₃": {"valence": -2.28, "conduction": 3.16}}, "HISS": {"Ge": {"valence": 0.0, "conduction": 0.93}, "amorphous Al₂O₃": {"valence": -2.7, "conduction": 3.81}}, "TASK": {"Ge": {"valence": 0.0, "conduction": 0.73}, "amorphous Al₂O₃": {"valence": -1.81, "conduction": 4.3}}, "r²SCAN": {"Ge": {"valence": 0.0, "conduction": 0.26}, "amorphous Al₂O₃": {"valence": -1.65, "conduction": 2.72}}, "G₀W₀ from HSE06, in the bulk crystal, on HSE06's scale, with no like correction to the defect's levels": {"known_error": "G₀W₀'s edges aren't shown to be better than the hybrids'.", "Ge": {"valence": -0.51, "conduction": 0.27}}}, "binding_energy_eV": {"against a free Cl atom": {"at the conduction edge": {"HISS": 1.53}}}, "effect on the gap of Ge": {"bare, it has the charge +1 across the gap, as a fixed charge or an ionised donor; with the passivant, it is neutral across the gap": ["HSE06", "HISS", "r²SCAN"]}, "lowest_held_charges_as_the_Fermi_level_rises_through_that_gap": {"bare": {"HSE06": ["+1"], "HISS": ["+1"], "TASK": ["+1", "−1"], "r²SCAN": ["+1"]}, "passivated": {"HSE06": ["0"], "HISS": ["0"], "r²SCAN": ["0"]}}, "charge_transition_levels_eV": {"passivated": "No deep level was found."}, "agreement_of_the_functionals": {"spread_of_the_binding_energy_at_mid-gap": "0.40 eV, or 34% of HSE06's binding energy", "all_give_the_reaction_with_the_elements_one_sign": false, "all_give_one_effect_on_the_gap": true}, "bare_at_mid-gap_in_HSE06": [{"charge": "+1", "net_spin_moment_mu_B": 0, "atoms": [{"atom": "Ge93", "bonds_angstrom": {"O189": 1.844, "Ge82": 2.493, "Ge94": 2.543, "Ge87": 2.55}, "bond_angles_degrees": [93.8, 97.9, 104.2, 108.6, 120.9, 129.8], "iao_charge": 0.55, "iao_charge_in_the_clean_stack": 0.1}, {"atom": "Ge94", "bonds_angstrom": {"O105": 1.789, "Ge86": 2.43, "Ge85": 2.482, "Ge93": 2.543}, "bond_angles_degrees": [98.0, 104.8, 109.7, 111.0, 111.7, 120.2], "iao_charge": 0.52, "iao_charge_in_the_clean_stack": 0.72}, {"atom": "O131", "bonds_angstrom": {"Al209": 1.716, "Al153": 1.773}, "bond_angles_degrees": [114.1], "iao_charge": -0.98, "iao_charge_in_the_clean_stack": -0.91}, {"atom": "Al123", "bonds_angstrom": {"O119": 1.741, "O163": 1.798, "O140": 1.803, "O125": 1.814}, "bond_angles_degrees": [95.9, 101.3, 105.8, 112.0, 114.5, 126.7], "iao_charge": 1.35, "iao_charge_in_the_clean_stack": 1.33}, {"atom": "O220", "bonds_angstrom": {"Al154": 1.806, "Al147": 1.94, "Al229": 1.958}, "bond_angles_degrees": [90.0, 130.7, 137.7], "iao_charge": -0.89, "iao_charge_in_the_clean_stack": -0.89}, {"atom": "Al160", "bonds_angstrom": {"O194": 1.717, "O107": 1.735, "O200": 1.771, "O130": 1.804}, "bond_angles_degrees": [92.6, 104.8, 108.4, 109.5, 112.0, 124.5], "iao_charge": 1.35, "iao_charge_in_the_clean_stack": 1.32}, {"atom": "O234", "bonds_angstrom": {"Al169": 1.782, "Al156": 1.867, "Al147": 1.977}, "bond_angles_degrees": [89.0, 90.6, 130.7], "iao_charge": -0.94, "iao_charge_in_the_clean_stack": -0.94}, {"atom": "O167", "bonds_angstrom": {"Al235": 1.722, "Al199": 1.81}, "bond_angles_degrees": [131.3], "iao_charge": -0.91, "iao_charge_in_the_clean_stack": -0.89}], "new_bonds_angstrom": {"Ge93–O189": 1.84, "Al120–O207": 1.86, "Al147–O234": 1.98, "O220–Al229": 1.96}, "broken_bonds_angstrom": {"Ge94–O131": 2.83, "Al123–O220": 2.89, "Al160–O234": 2.67, "O167–Al229": 2.29, "O207–Al209": 2.74}, "largest_move_of_a_host_atom_angstrom": {"within 5 Å": 1.21, "beyond": 0.42}, "included_correction_for_periodic_images_eV": 0.05}], "passivated_in_HSE06": [{"charge": "0", "net_spin_moment_mu_B": 0, "atoms": [{"atom": "Cl243", "bonds_angstrom": {"Ge93": 2.237, "Al169": 2.639}, "bond_angles_degrees": [119.9], "iao_charge": -0.16}, {"atom": "Ge93", "bonds_angstrom": {"Cl243": 2.237, "Ge82": 2.413, "Ge87": 2.419, "Ge94": 2.569}, "bond_angles_degrees": [82.5, 102.6, 110.4, 110.7, 117.3, 125.6], "iao_charge": 0.27, "iao_charge_in_the_clean_stack": 0.1}], "new_bonds_angstrom": {"Ge93–Cl243": 2.24, "Al169–Cl243": 2.64}, "largest_move_of_a_host_atom_angstrom": {"within 5 Å": 0.55, "beyond": 0.12}, "included_correction_for_periodic_images_eV": 0.0, "near_atoms_angstrom": {"Cl243": [-0.88, -0.34, 0.6], "Ge93": [0.88, 0.34, -0.6], "Ge82": [1.42, -1.91], "Ge87": [1.83, -1.51, -1.83], "O189": [0.36, 1.06, 2.82], "O234": [1.06, -2.43, 1.75], "O131": [0.93, 2.92, 0.96], "Al169": [-0.64, -2.4, 2.23], "Ge94": [2.44, 2.29, -0.01], "Ge90": [-2.36, 2.6, -0.35], "O103": [-1.91, -2.97, 1.21], "O208": [-0.99, -1.2, 3.5], "Al147": [0.57, -0.29, 3.79], "O97": [-3.71, 1.73, 0.63], "O105": [3.25, 2.13, 1.64], "Ge92": [-2.72, -3.29, -0.24], "Ge83": [-3.78, -1.39, -1.47], "Ge77": [0.48, 2.94, -3.25], "Ge78": [3.42, -0.04, -3.01]}}], "run_times": ["r²SCAN relaxation in our DFT code, 15 runs (241 to 242 atoms): 102 to 1,086 s each on 16 vCPUs (AMD EPYC, Intel Xeon).", "search of the defect's forms with the learned potential PET-MAD, 3 runs (241 to 242 atoms): 227 to 457 s each on 16 vCPUs (Intel Xeon).", "r²SCAN single point with a search for lower states in our DFT code, 4 runs (241 to 242 atoms): 150 to 427 s each on 16 vCPUs (AMD EPYC, Intel Xeon).", "r²SCAN rough single points on the proposed forms in our DFT code, 3 runs (241 to 242 atoms): 56 to 551 s each on 16 vCPUs (Intel Xeon).", "HSE06 relaxation in our DFT code, 2 runs (242 atoms): 231 to 435 s each on 32 vCPUs (AMD EPYC, Intel Xeon).", "HSE06 single point with a search for lower states in our DFT code, 3 runs (241 to 242 atoms): 45 to 51 s each on one H100.", "HSE06 relaxation in our DFT code, 5 runs (241 atoms): 16 to 53 s each on one H200.", "HISS single point with a search for lower states in our DFT code, 2 runs (241 atoms): 60 to 61 s each on one H100.", "HISS single point with a search for lower states in our DFT code (242 atoms): 83 s on one H200.", "TASK single point with a search for lower states in our DFT code, 3 runs (241 to 242 atoms): 160 to 723 s each on 16 vCPUs (AMD EPYC, Intel Xeon).", "relaxations with a learned potential, and not DFT, 2 runs (242 atoms): 6 to 14 s each on one shared H100.", "HSE06 single point with a search for lower states in our DFT code (242 atoms): 879 s on 32 vCPUs (AMD EPYC).", "HISS single point with a search for lower states in our DFT code (242 atoms): 1,219 s on 32 vCPUs (AMD EPYC)."]}